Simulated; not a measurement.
{"formula": "TaFeP", "space_group": "Pnma", "property": "Seebeck coefficient against doping and temperature", "of": {"carriers": "electrons"}, "method": {"name": "Boltzmann equation at a constant relaxation time, on r²SCAN's bands with spin–orbit coupling", "program": "The DFT code and BoltzTraP2 26.3.1", "known_error": "In our tests on six undoped semimetals at 300 K, it had the wrong sign in four, and missed the measured coefficients by 9 to 177 μV/K. In later tests with the DFT code on ScAs and WSi₂, whose bands overlap by over 1 eV, it had the right signs, and missed their small coefficients by up to 7 μV/K. Our only test on a doped crystal whose bands overlap by over 0.1 eV in r²SCAN was Cu₃SbSe₄, which is really a semiconductor, and there it missed measured coefficients by up to 340 μV/K."}, "notes": ["BoltzTraP2 interpolated the bands from 657 k-points that symmetry leaves distinct, and misses further points near the edges by about 2 meV.", "Each mass is that of one parabolic band with as many electrons and the same conductivity or Seebeck coefficient. Those are of the electrons alone, and count the undoped crystal's own among them.", "The values without an axis are for grains of all orientations side by side.", "While one sign of carrier conducts, the coefficient depends on how the relaxation time changes with energy, and not on its length. The second set of values has scattering in proportion to the density of states, which in doped crystals missed measurements by more, nearly always falling short, and sometimes had the wrong sign. Among undoped semimetals it had the measured sign in CoSi, NbP, NbAs, TaAs and ScAs, but on r²SCAN's bands not in Fe₂VAl.", "Doping only moves the Fermi level in the static crystal's bands, which is crude at 10²¹ per cm³. Phonon drag and polarons are left out, and whether the crystal can be so doped or so heated isn't calculated."], "caution": "Some of these results are doubtful; see the notes after them.", "structure": {"cell": {"a": 6.08, "b": 3.568, "c": 6.877}, "sites": [["Ta", "4c", 0.0206, 0.25, 0.1769], ["Fe", "4c", 0.141, 0.25, 0.5636], ["P", "4c", 0.278, 0.25, 0.8817]], "relaxed_in": "r²SCAN", "starting_structure": "a calculated one from the Materials Project"}, "values": {"net_doping_per_cm3": [1e+18, 1e+19, 1e+20, 1e+21], "seebeck_coefficient_microvolt_per_K": {"300 K": [-5, -5, -4, -3], "600 K": [-6, -6, -6, -6], "900 K": [-3, -4, -4, -6]}, "seebeck_coefficient_with_scattering_by_density_of_states_microvolt_per_K": {"300 K": [-3, -3, -2, 0], "600 K": [-6, -6, -5, 0], "900 K": [-6, -6, -5, 1]}, "seebeck_coefficient_by_axis_microvolt_per_K": {"a": {"300 K": [0, 0, 0, 4], "600 K": [-1, -1, -1, 2], "900 K": [-4, -4, -4, -4]}, "b": {"300 K": [-13, -13, -13, -12], "600 K": [-18, -18, -18, -20], "900 K": [-16, -16, -17, -21]}, "c": {"300 K": [3, 3, 3, 6], "600 K": [8, 8, 8, 10], "900 K": [16, 16, 15, 14]}}, "conductivity_over_relaxation_time_1e18_per_ohm_m_s": {"300 K": [65, 65, 65, 67], "600 K": [65, 65, 65, 67], "900 K": [66, 66, 66, 67]}, "conductivity_over_relaxation_time_by_axis_1e18_per_ohm_m_s": {"a": {"300 K": [50, 50, 50, 49], "600 K": [49, 49, 49, 48], "900 K": [48, 48, 48, 48]}, "b": {"300 K": [84, 84, 84, 92], "600 K": [85, 85, 86, 92], "900 K": [89, 89, 89, 93]}, "c": {"300 K": [62, 62, 61, 60], "600 K": [61, 61, 61, 59], "900 K": [61, 61, 61, 59]}}, "undoped_seebeck_coefficient_microvolt_per_K": {"300 K": -5, "600 K": -6, "900 K": -3}, "undoped_seebeck_coefficient_with_scattering_by_density_of_states_microvolt_per_K": {"300 K": -3, "600 K": -6, "900 K": -6}, "undoped_seebeck_coefficient_by_axis_microvolt_per_K": {"a": {"300 K": 0, "600 K": -1, "900 K": -4}, "b": {"300 K": -13, "600 K": -18, "900 K": -16}, "c": {"300 K": 3, "600 K": 8, "900 K": 16}}, "undoped_conductivity_over_relaxation_time_1e18_per_ohm_m_s": {"300 K": 65, "600 K": 65, "900 K": 66}, "undoped_conductivity_over_relaxation_time_by_axis_1e18_per_ohm_m_s": {"a": {"300 K": 50, "600 K": 49, "900 K": 48}, "b": {"300 K": 84, "600 K": 85, "900 K": 89}, "c": {"300 K": 62, "600 K": 61, "900 K": 61}}, "undoped_carriers_of_each_sign_per_cm3": {"300 K": 1.1e+21, "600 K": 1.2e+21, "900 K": 1.5e+21}, "fermi_level_above_the_conduction_band_bottom_eV": {"300 K": [0.23, 0.23, 0.23, 0.28], "600 K": [0.23, 0.23, 0.23, 0.28], "900 K": [0.23, 0.23, 0.23, 0.28]}, "conductivity_mass_in_electron_masses": {"300 K": [0.82, 0.82, 0.83, 0.99], "600 K": [0.95, 0.95, 0.97, 1.1], "900 K": [1.2, 1.2, 1.2, 1.3]}, "seebeck_mass_in_electron_masses": {"300 K": [1.4, 1.4, 1.4, 1.3], "600 K": [1.4, 1.4, 1.4, 1.3], "900 K": [1.4, 1.4, 1.4, 1.3]}, "highest_power_factor_over_relaxation_time_1e10_W_per_m_K2_s": {"300 K": 0.14, "600 K": 0.23, "900 K": 0.27}, "doping_at_that_power_factor_per_cm3": {"300 K": 1e+17, "600 K": 1e+21, "900 K": 1e+21}, "seebeck_coefficient_at_that_power_factor_microvolt_per_K": {"300 K": -5, "600 K": -6, "900 K": -6}, "overlap_of_these_bands_eV": 0.49}, "ground_state": {"method": "r²SCAN", "program": "dft", "energy_above_hull_meV_per_atom": 0, "magnetic_order": "none"}, "notes_on_the_results": {"notes": ["The undoped crystal's own electrons and holes change the coefficient by 10 μV/K or more up to 10²¹ per cm³ at 300 K, up to 10²¹ at 600 K and up to 10²¹ at 900 K, and the second set's often at heavier doping and lower temperature too. Those values hang on the overlap, and on giving electrons and holes the same relaxation time. r²SCAN can close a real gap. HSE06 gives these bands no gap.", "The bands have an overlap of 0.49 eV, against an overlap of 0.54 eV without spin–orbit coupling. A narrow gap or an overlap can change much with the method, and these results with it.", "Within 0.3 eV of their bottom, the conduction bands have minima at a point near k = (0.32, 0, 0.47) (4 valleys). Here k is in the reciprocal axes of the conventional cell. Valleys with a barrier of under 15 meV between them count as one.", "If the real crystal has a gap, even HSE06 may leave it too narrow or closed, since the structure was relaxed without one, which can move the bonds that set it.", "The undoped values hang on the overlap, and the coefficient above all on the assumption that electrons and holes have the same relaxation time.", "The highest power factor is sought among the dopings of 10¹⁷ to 10²¹ per cm³ that give the coefficient the carriers' own sign, and leave the Fermi level within 0.5 eV of the overlap. At 300, 600 and 900 K it is still rising at one of those limits. At 300, 600 and 900 K its coefficient is under 100 μV/K in size, so the carriers' own conduction of heat would leave a poor thermoelectric."]}, "run_times": {"this_property": ["r²SCAN+SOC single point with band energies, 4 runs (12 atoms, 360 k-points): from 29 s (bands at 60 k-points) to 64 s (bands at 256 k-points) on 16 vCPUs (AMD EPYC), summing to 3.4 min.", "BoltzTraP2, band interpolation and Boltzmann transport (12 atoms, 17 bands, 657 irreducible k-points): 27 s on 4 vCPUs (Intel Xeon).", "BoltzTraP2, band interpolation and search for valleys (12 atoms, 17 bands, 657 irreducible k-points): 18 s on 4 vCPUs (Intel Xeon).", "Together these used 57 vCPU-minutes."]}}